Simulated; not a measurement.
{"reaction": "FeCl2 → FeCl + Cl", "what": "Loss of Cl from iron dichloride as a radical, in the gas", "about": "Each species is calculated as one uncharged molecule in vacuum, in its lowest form found, whatever its form in a real solid, liquid or vapour. Molecules are chosen to fill series, and some have never been made.", "series": ["Loss of Cl from MCl2 as a radical, in the gas", "Loss of X from FeX2 as a radical, in the gas", "Loss of Cl from FeClₙ as a radical, in the gas"], "method": {"program": "The DFT code, in Gaussian basis sets, with all electrons and scalar relativity (X2C).", "structures": "Shapes, conformers and spins were searched with the learned potential OrbMol-v2. The lowest few of each spin were then relaxed in PBE0-D3(BJ), which also gave the harmonic vibrations. That used x2c-TZVPPall on C and H, and the energies' basis on other atoms.", "energies": "Single points on those structures, each with a search for lower electronic states, in x2c-TZVPPall (quadruple zeta from K on) with added diffuse functions, and with no counterpoise correction. Open shells are unrestricted, and so is a singlet where that lowers it. Each species has the spin that is lowest in ωB97M-V, which is the main method. ωB97M(2) is a double hybrid. Its second-order term can fail badly for a partly filled d shell, above all in the first row.", "CCSD(T)": "On restricted Hartree–Fock orbitals, in x2c-TZVPPall, plus MP2's change on going to x2c-QZVPPall with added diffuse functions. Hf to Hg instead have cc-pwCVTZ-PP and cc-pwCVQZ-PP, with core potentials. The valence is correlated, with any shells just under it, and the rest is frozen. It isn't extrapolated to a complete basis.", "thermal_terms": "An ideal gas at 1 bar, of rigid rotors with PBE0-D3(BJ)'s unscaled harmonic vibrations. The entropy of modes under about 100 cm⁻¹ is damped by Grimme's formula. Only one conformer counts, so entropies and free energies of floppy molecules are rough. All the methods share these terms, and the spin–orbit shift.", "charges_and_bond_orders": "Intrinsic charges and spin populations come from the DFT code's own form of intrinsic atomic orbitals, and bond orders are Wiberg–Mayer indices in similar orbitals.", "spin_orbit_coupling": "Only degenerate radicals' first-order lowering is counted, from their PBE0 orbitals, or for a free atom from the DFT code's built-in PBE atom."}, "check_against_measurements": "On 30 measured transition metals' bond enthalpies (nearly all to F, Cl or methyl, and none of them to Zr or Hf), ωB97M-V is off by a mean of 18 kJ/mol (4.8%), and passes the marks that were set beforehand. Its changes between like molecules are 23% off, and 47 of the 49 clear ones have the right sign. The other methods' mean errors are PBE0-D3(BJ) 3.7%, r²SCAN-D4 6.2%, ωB97M(2) 5.3%, CCSD(T) 3.8% on 25. CCSD(T)'s leaves out 1 case with a free Cu atom or opposed spins, withheld by a rule made after this check showed that such values can be far off.", "check_of_the_search": "Of 139 random reactions that were searched again, with 2.5 times the effort and other random starts, 0 of 263 species and 2 of 32 saddles came out over 4 kJ/mol lower. The largest fall in a barrier was 41 kJ/mol (13%). The reaction enthalpies moved by a mean of 0.1 kJ/mol (0.04%). That leaves out 1 whose repeat hadn't ended.", "doubts": ["Some of these results are doubtful; see the notes after them."], "products_less_reactants": {"enthalpy_at_298_K_kJ_per_mol": {"ωB97M-V": 454.5, "PBE0-D3(BJ)": 470.2, "r²SCAN-D4": 471.4, "ωB97M(2)": 456.6, "CCSD(T)": 489.7}, "agreement": "The 5 values agree on its sign. They span 35 kJ/mol, or 8% of ωB97M-V's.", "its_parts_kJ_per_mol": {"ωB97M-V electronic energy": 460.3, "spin–orbit shift": -3.5, "PBE0-D3(BJ) zero-point energy": -3.6, "heating to 298 K": 1.3}, "PBE0-D3(BJ)_entropy_at_298_K_J_per_mol_K": 124, "ωB97M-V_Gibbs_energy_at_1_bar_kJ_per_mol": {"298 K": 418, "500 K": 391, "700 K": 365}, "D3(BJ)_dispersion's_part_of_PBE0's_value_kJ_per_mol": 3.4}, "the_broken_bond_in_PBE0-D3(BJ)": {"ligand": "Cl", "distances_Å": {"Fe–Cl": 2.129}, "bond_order": 0.65, "relaxed_force_constant_N_per_m": 245, "ligand's_intrinsic_charge_e": -0.61, "ligand's_Bader_charge_e": -0.63, "electronic_energy_to_part_the_unrelaxed_fragments_kJ_per_mol": 476, "their_relaxation_afterwards_kJ_per_mol": {"the rest": 0, "the ligand": 0}}, "ceilings_on_the_rate": {"method": "A rough ceiling, as no path was searched: the equilibrium constant, times the rate at which the two products would rejoin if every collision of hard spheres 5 Å across did so, and at most kT/h. A barrier to rejoining, a change of spin or the need to line up makes the real rate lower, perhaps by powers of ten. It's the forward rate alone, in the high-pressure limit, so a small molecule at a reactor's pressure can be far slower, and a surface far faster. The rates aren't checked against measurements, and an error of 10 kJ/mol changes one 8-fold at 300 °C. The methods share their entropies, whose error can be tenfold too, and isn't in the spread.", "200 °C": {"log10_of_the_rate_per_s": {"ωB97M-V": -33.7, "PBE0-D3(BJ)": -35.4, "r²SCAN-D4": -35.6, "ωB97M(2)": -33.9, "CCSD(T)": -37.6}, "spread_across_methods_in_powers_of_ten": 3.9, "in_ωB97M-V": {"set_by": "the products' parting", "ΔH_kJ_per_mol": 454, "log10_of_the_prefactor_of_exp(−ΔH/RT)_per_s": 16.4}}, "300 °C": {"log10_of_the_rate_per_s": {"ωB97M-V": -24.9, "PBE0-D3(BJ)": -26.4, "r²SCAN-D4": -26.5, "ωB97M(2)": -25.1, "CCSD(T)": -28.2}, "spread_across_methods_in_powers_of_ten": 3.2, "in_ωB97M-V": {"set_by": "the products' parting", "ΔH_kJ_per_mol": 454, "log10_of_the_prefactor_of_exp(−ΔH/RT)_per_s": 16.4}}, "400 °C": {"log10_of_the_rate_per_s": {"ωB97M-V": -18.8, "PBE0-D3(BJ)": -20.0, "r²SCAN-D4": -20.1, "ωB97M(2)": -18.9, "CCSD(T)": -21.5}, "spread_across_methods_in_powers_of_ten": 2.7, "in_ωB97M-V": {"set_by": "the products' parting", "ΔH_kJ_per_mol": 454, "log10_of_the_prefactor_of_exp(−ΔH/RT)_per_s": 16.4}}}, "species": [{"species": "FeCl2", "name": "iron dichloride", "formula": "Cl2Fe", "spin": "quintet", "⟨S²⟩_in_ωB97M-V": 6.01, "spins_tried": ["singlet", "triplet", "quintet"], "starts_relaxed": {"by the learned potential": 22, "by DFT, until clearly higher": 10}, "in_PBE0-D3(BJ)": {"bonds_to_the_centre": [{"ligand": "Cl", "count": 2, "distances_Å": {"Fe–Cl": 2.129}, "bond_order": 0.65, "relaxed_force_constant_N_per_m": 245, "ligand's_intrinsic_charge_e": -0.61}], "angles_degrees": {"Cl–Fe–Cl": [180]}, "centre's_charge_e": {"intrinsic": 1.23, "Bader": 1.25}, "centre's_intrinsic_spin_population": 3.8, "dipole_moment_D": 0.0, "highest_filled_level_eV": -8.35, "orbital_gap_eV": 4.69, "zero_point_energy_kJ_per_mol": 6.1, "entropy_at_298_K_J_per_mol_K": 290, "strongest_harmonic_infrared_bands_[cm⁻¹,km/mol]": [[505, 155]], "atoms_Å": "Fe 0.000 0.000 0.000; Cl 1.991 -0.181 0.731; Cl -1.991 0.181 -0.731"}}, {"species": "FeCl", "name": "iron monochloride", "formula": "ClFe", "spin": "quartet", "⟨S²⟩_in_ωB97M-V": 4.057, "spins_tried": ["doublet", "quartet", "sextet"], "electronic_energies_of_other_low_spins_over_this_one_kJ_per_mol": {"sextet": {"ωB97M-V": 13.2, "PBE0-D3(BJ)": -18.0, "r²SCAN-D4": -10.2, "ωB97M(2)": -3.2}}, "starts_relaxed": {"by the learned potential": 26, "by DFT, until clearly higher": 3}, "in_PBE0-D3(BJ)": {"bonds_to_the_centre": [{"ligand": "Cl", "count": 1, "distances_Å": {"Fe–Cl": 2.105}, "bond_order": 0.77, "relaxed_force_constant_N_per_m": 222, "ligand's_intrinsic_charge_e": -0.57}], "centre's_charge_e": {"intrinsic": 0.57, "Bader": 0.61}, "centre's_intrinsic_spin_population": 2.91, "dipole_moment_D": 4.27, "highest_filled_level_eV": -5.61, "orbital_gap_eV": 2.37, "zero_point_energy_kJ_per_mol": 2.5, "entropy_at_298_K_J_per_mol_K": 249, "strongest_harmonic_infrared_bands_[cm⁻¹,km/mol]": [[417, 24]], "atoms_Å": "Fe 0.000 0.000 0.000; Cl 0.530 0.622 1.940"}}, {"species": "Cl", "name": "chlorine atom", "formula": "Cl", "smiles": "[Cl]", "spin": "doublet", "⟨S²⟩_in_ωB97M-V": 0.752}], "notes_on_the_results": {"doubts": ["ωB97M-V's reaction energy is 35 kJ/mol below CCSD(T)'s 496 (both electronic), so the main value is unsure.", "In ωB97M-V, FeCl is a mixture of spins (⟨S²⟩ is 4.06, against 3.75 for a pure quartet), and its energy isn't corrected for that.", "The methods disagree on the spin of FeCl: the sextet is lower in PBE0-D3(BJ) and r²SCAN-D4 and ωB97M(2). Every value is for the quartet.", "CCSD(T) is unsure for FeCl, whose T1 diagnostic is 0.131."]}, "run_times": ["search over shapes, conformers and spins, with the learned potential OrbMol-v2, 2 runs (2 to 3 atoms): 13 to 15 s each on 4 vCPUs (AMD EPYC).", "PBE0-D3(BJ) relaxations and vibrations, in the DFT code, 3 runs (1 to 3 atoms): 5 to 952 s each on 4 vCPUs (AMD EPYC, Intel Xeon).", "single points in four functionals, with PBE0's charges and bond orders, in the DFT code, 4 runs (1 to 3 atoms): 7 to 50 s each on 4 vCPUs (AMD EPYC, Intel Xeon).", "CCSD(T) in a triple-zeta basis, and MP2 in a quadruple-zeta one, in the DFT code, 3 runs (1 to 3 atoms): 4 to 44 s each on 4 vCPUs (AMD EPYC).", "PBE0-D3(BJ) single points of the two unrelaxed fragments, in the DFT code (2 atoms): 5 s on 4 vCPUs (AMD EPYC)."]}